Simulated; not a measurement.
{"formula": "ScZrN2", "space_group": "R-3m", "property": "plasma frequency and Fermi velocity", "method": {"name": "r²SCAN", "program": "The DFT code and BoltzTraP2 26.3.1", "known_error": "In our tests on 28 metals, its plasma frequencies missed the measured ones by 13% in the median and were mostly too high, most of all in the magnets Fe and FeSn, at 1.7 and 2.6 times the measured."}, "notes": ["BoltzTraP2 interpolated the bands from 1248 irreducible k-points. The sums over the Fermi surface are at 300 K, without spin–orbit coupling. The plasma frequency is Drude's, unscreened. All electrons are taken to have one mean free path λ, which isn't calculated. Correlations that make electrons heavier are left out."], "structure": {"cell": {"a": 3.21, "c": 15.741}, "sites": [["Sc", "3a", 0, 0, 0], ["Zr", "3b", 0, 0, 0.5], ["N", "6c", 0, 0, 0.2501]], "relaxed_in": "r²SCAN", "starting_structure": "a calculated one from the Alexandria database"}, "values": {"plasma_frequency_eV": 6.42, "rms_fermi_velocity_1e5_m_per_s": 8.77, "resistivity_times_mean_free_path_1e-16_ohm_m2": 10.8, "lowest_plasma_frequency_eV": 6.3, "highest_plasma_frequency_eV": 6.48, "resistivity_times_mean_free_path_along_best_axis_1e-16_ohm_m2": 10.7, "resistivity_times_mean_free_path_along_worst_axis_1e-16_ohm_m2": 10.8}, "ground_state": {"method": "r²SCAN", "program": "dft", "energy_above_hull_meV_per_atom": 11, "magnetic_order": "none"}, "notes_on_the_results": {"notes": ["The plasma frequency is 6.48 eV in the ab plane and 6.30 along c, with a root mean square of 6.42. On their own k-mesh, these sums have 0.24 states per eV and atom at the Fermi level.", "The resistivity times λ is 10.8 × 10⁻¹⁶ Ω m² in the ab plane and 10.7 along c, with a harmonic mean of 10.8.", "The remaining notes are on the crystal's structure and ground state.", "The crystal lies 11 meV per atom above another structure of this formula, one from OQMD in space group P4/mmm."]}, "run_times": {"this_property": ["r²SCAN single point with band energies, 4 runs (4 atoms, 864 k-points): from 7 s (bands at 169 k-points) to 10 s (bands at 320 k-points) on 4 vCPUs (AMD EPYC), summing to 34 s.", "r²SCAN single point with band energies (4 atoms, 864 k-points, bands at 1,248 k-points): 7 s on 16 vCPUs (AMD EPYC).", "BoltzTraP2, band interpolation and Boltzmann transport, 3 runs (4 atoms, 2 bands): from 6 s (396 irreducible k-points) to 14 s (1,248 irreducible k-points) on 4 vCPUs (AMD EPYC), summing to 27 s.", "Together these used 5.9 vCPU-minutes."]}}